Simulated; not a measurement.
{"kind": "a ferroelectric domain wall's energy and its barrier to moving", "material": "LiI", "phase": "wurtzite (P6₃mc), whose non-polar parent has flat hexagonal layers. That phase is assumed, and needn't be the stable one, nor switch in practice", "condition": "a bulk crystal strained across its polar axis, by +3% in both directions, with c relaxed, as in a film", "wall": "180° wall on (21-30), an IDB* with a kink every 2½ cells, whose step moves those kinks", "method": "Plane-wave PAW DFT at 0 K, with no applied field and no zero-point energy, in our DFT code, whose builds are named with the runs below. The main method is r²SCAN+rVV10, on whose forces the structures were relaxed. The periodic cell has 108 sites and two walls, and is 41 Å long. Its first two vectors are the single domain's, and its third was free, under that domain's own stress, so that the energies are enthalpies. The two domains were joined at a plane and relaxed, from 3 starts. The learned potential PET-MAD then relaxed 15 shaken or shifted copies of one wall, and DFT tried 1 of the other forms that it found. The step is a climbing elastic band of 7 images, on which one wall moves by 1.52 Å to its next like place, everywhere at once. PET-MAD relaxed 4 starting paths, and DFT 2 of them, with steps that the potential proposed. All that was done again in r²SCAN and PBEsol, each from its own relaxed crystal. The values in LDA and HSE06 are single points on the main method's structures, stretched to each one's own lattice, which tend to agree better than separate relaxations would. Our DFT code's energies are on a 3×2×1 k-mesh through Γ, where the relaxations had it shifted, at a cutoff of 390 eV (300 in HSE06). Its search for lower electronic states was on for each of those points, which were closed shells, without spin. A real wall moves far more easily, by small nuclei and with the help of heat.", "numerical_checks": "In a few early wurtzites and PbTiO₃, VASP's wall energies and barriers on the same structures lay within 3% of these. In 19 walls a search three times as wide changed no energy by over 0.1%, and lowered no barrier by over 3.4 mJ/m² (7%). In short cells of 17 wurtzites and PbTiO₃ the RPA's wall energies lay 3 to 14% over r²SCAN's, and its barriers within 9%. In AgI, CuI and CuBr its energies were 25 to 290% higher, and its barriers up to 41%. In nine fluorites its energies lay within 3%, but for the Pbca wall's, which were about 10 mJ/m² (35 to 71%) lower, and its barriers were up to 54% higher. In longer cells GaN's values moved by under 1%, and the energy and barrier of PbTiO₃'s 90° wall by 1.5 and 11%.", "series": ["The 180° wall on (21-30), an IDB* with a kink every 2½ cells, whose step moves those kinks, in bulk LiI that is strained across its polar axis, changing the biaxial strain"], "lab_check": "No measured barrier or binding energy was found, nor any directly measured wall energy, so those are unchecked. The main method met five of six marks on walls' structure and gap, which were set beforehand. At GaN's (10-10) wall one domain's Ga layers lie 7.5 pm along c from the other's N layers, against a measured 8 ± 1 (7% less), and the wall expands by 4.7 pm, against 0 ± 4, which is the miss (1.7% of the planes' spacing; Labat et al., doi:10.1021/acsnano.5b03857). That plane is lower than (11-20), as is seen. The gap there is unchanged within 0.4%, where luminescence suggests a fall of 0.55% (arXiv:1607.04036). That met its mark only barely, so small changes of a gap shouldn't be trusted. In GaN with 31% Sc, the steps between facing columns are 2% larger for the metals, and 15% smaller for N, than those imaged in a film that its authors modelled at that share (arXiv:2312.08645).", "wall_energy_mJ_per_m2": {"r²SCAN+rVV10": 22.4, "r²SCAN": 18.6, "PBEsol": 17.9, "LDA": 23.2, "HSE06": 17.0}, "barrier_to_one_step_mJ_per_m2": {"r²SCAN+rVV10": 14.6, "r²SCAN": 14.0, "PBEsol": 13.2, "LDA": 15.1, "HSE06": 13.6}, "agreement": "The methods agree on the sign of the wall's energy, and span 27% of the largest value. The methods agree on the sign of the barrier, and span 13% of the largest value.", "frame": "The wall lies in the xy plane, with the domain A above it and B below, and a step moves it upwards, so that B grows. From the non-polar parent, A's cations are shifted against its anions towards +x, and B's towards −x, and at a 90° wall both towards +z as well. A row is a line of atoms along x.", "in_r²SCAN+rVV10": {"single_domain": {"lattice_Å": {"a": 4.638, "c": 7.105}, "tensile_stress_GPa": {"a": 0.7, "c": 0.0}, "change_of_polarisation_as_the_wall_passes_by_Berry_phases_µC_per_cm2": 39.7}, "expansion_across_the_wall_pm": 6, "offset_of_A's_cation_lattice_from_B's_along_x_and_y_pm": [131, 0], "rows_across_the_wall": {"columns": "element, height above the wall (Å), shift along x (Å) from the middle of its three anions in the basal plane and the two along c", "rows": ["Li -8.6 -0.780", "Li -8.1 -0.780", "Li -7.1 -0.779", "Li -6.6 -0.782", "Li -5.6 -0.781", "Li -5.1 -0.783", "Li -4.0 -0.771", "Li -3.5 -0.773", "Li -2.5 -0.764", "Li -2.0 -0.729", "Li -1.0 -0.717", "Li -0.5 -0.719", "Li 0.5 0.719", "Li 1.0 0.717", "Li 2.0 0.729", "Li 2.5 0.764", "Li 3.5 0.773", "Li 4.0 0.771", "Li 5.1 0.783", "Li 5.6 0.781", "Li 6.6 0.782", "Li 7.1 0.779", "Li 8.1 0.780", "Li 8.6 0.780"]}, "bonds_and_charges": {"about": "An ion's neighbours are the counter-ions within 1.27 times the mean of its three shortest bonds.", "in_a_domain": {"Li": {"ions_by_number_of_neighbours": {"4": 2}, "shortest_mean_longest_bond_Å": [2.771, 2.785, 2.792], "least_and_most_Bader_charge": [0.9, 0.9]}, "I": {"least_and_most_Bader_charge": [-0.9, -0.9]}}, "within_2.9_Å_of_the_wall": {"Li": {"ions_by_number_of_neighbours": {"4": 8}, "shortest_mean_longest_bond_Å": [2.774, 2.788, 2.805], "least_and_most_Bader_charge": [0.9, 0.9]}, "I": {"least_and_most_Bader_charge": [-0.9, -0.9]}}, "the_same_at_the_top_of_the_step": {"Li": {"ions_by_number_of_neighbours": {"3": 1, "4": 6}, "shortest_mean_longest_bond_Å": [2.748, 2.784, 2.826], "least_and_most_Bader_charge": [0.9, 0.9]}, "I": {"least_and_most_Bader_charge": [-0.9, -0.9]}}}, "step": {"wall's_area_in_the_cell_Å2": 87.2, "images'_energies_meV": [0, 37, 79, 52, 27, 52, 79, 37, 0], "share_of_the_step's_dipole_by_formal_charges": [0.0, 0.1, 0.28, 0.41, 0.5, 0.59, 0.72, 0.9, 1.0], "furthest_move": "Li, by 1.28 Å", "order": "The cell's 2 moving rows go one after another.", "field_that_would_tilt_every_image_below_the_start_to_first_order_MV_per_cm": 11.0}}, "in_r²SCAN": {"lattice_Å": {"a": 4.681, "c": 7.179}, "tensile_stress_GPa": {"a": 0.7, "c": 0.0}, "change_of_polarisation_as_the_wall_passes_by_Berry_phases_µC_per_cm2": 39.3}, "in_PBEsol": {"lattice_Å": {"a": 4.63, "c": 7.024}, "tensile_stress_GPa": {"a": 0.6, "c": 0.0}, "change_of_polarisation_as_the_wall_passes_by_Berry_phases_µC_per_cm2": 39.3}, "band_edges": {"about": "On the k-mesh, with the potentials lined up in the middles of the domains.", "r²SCAN+rVV10": {"gap_of_a_single_domain_eV": 4.79, "gap_of_the_cell_with_walls_eV": 4.771, "shifts_of_its_valence_and_conduction_edges_eV": [0.02, 0.0]}, "HSE06": {"gap_of_a_single_domain_eV": 5.174, "gap_of_the_cell_with_walls_eV": 5.156, "shifts_of_its_valence_and_conduction_edges_eV": [0.02, 0.0]}}, "structure_in_r²SCAN+rVV10": {"about": "The atoms within 5.5 Å of the plane where the domains were joined, in Å.", "cell": [[7.105, 0.0, 0.0], [0.0, 12.271, 0.0], [0.0, 4.374, 41.12]], "atoms": ["Li 2.886 10.515 -5.097", "I 0.114 10.527 -5.078", "Li -0.656 3.520 -4.073", "I 3.675 3.507 -4.094", "Li 2.895 6.129 -3.572", "I 0.121 6.149 -3.575", "Li -0.655 11.409 -2.536", "I 3.673 11.383 -2.568", "Li 2.886 1.735 -2.104", "I 0.094 1.770 -2.039", "Li -0.659 7.053 -1.061", "I 3.649 6.993 -1.034", "Li 2.892 9.620 -0.561", "I 0.096 9.665 -0.503", "Li 0.638 2.650 0.564", "I 3.435 2.606 0.506", "Li 4.189 5.218 1.064", "I -0.118 5.277 1.036", "Li 0.644 10.535 2.107", "I 3.437 10.500 2.043", "Li 4.185 0.861 2.539", "I -0.142 0.888 2.571", "Li 0.636 6.142 3.574", "I 3.410 6.122 3.577", "Li 4.186 8.750 4.076", "I -0.144 8.763 4.096", "Li 0.645 1.755 5.100", "I 3.416 1.743 5.081"]}, "run_times": ["r²SCAN+rVV10 relaxation of the unit cell in our DFT code, with starts or steps proposed by the learned potential PET-MAD, and its Berry phases, 2 runs (4 atoms): 27 to 65 s each on 8 vCPUs (AMD EPYC, Intel Xeon).", "r²SCAN+rVV10 relaxations and elastic bands of a clean wall in our DFT code, with starts or steps proposed by the learned potential PET-MAD (108 atoms): 1,766 s on 16 vCPUs (AMD EPYC).", "r²SCAN+rVV10 single points in our DFT code, with a search for lower electronic states (108 atoms): 123 s on 16 vCPUs (AMD EPYC).", "LDA relaxation of the unit cell in our DFT code, with starts or steps proposed by the learned potential PET-MAD, and its Berry phases, 2 runs (4 atoms): 43 to 56 s each on 8 vCPUs (Intel Xeon).", "LDA single points in our DFT code, with a search for lower electronic states (108 atoms): 222 s on 16 vCPUs (Intel Xeon Platinum 8259CL).", "HSE06 relaxation of the unit cell in our DFT code, with starts or steps proposed by the learned potential PET-MAD, 2 runs (4 atoms): 31 to 51 s each on 8 vCPUs (AMD EPYC, Intel Xeon).", "HSE06 single points in our DFT code, with a search for lower electronic states (108 atoms): 2,077 s on 16 vCPUs (AMD EPYC).", "r²SCAN relaxation of the unit cell in our DFT code, with starts or steps proposed by the learned potential PET-MAD, and its Berry phases, 2 runs (4 atoms): 21 to 28 s each on 8 vCPUs (AMD EPYC).", "r²SCAN relaxations and elastic bands of a clean wall in our DFT code, with starts or steps proposed by the learned potential PET-MAD (108 atoms): 3,117 s on 16 vCPUs (AMD EPYC).", "r²SCAN single points in our DFT code, with a search for lower electronic states (108 atoms): 88 s on 16 vCPUs (AMD EPYC 9R45).", "PBEsol relaxation of the unit cell in our DFT code, with starts or steps proposed by the learned potential PET-MAD, and its Berry phases, 2 runs (4 atoms): 21 to 49 s each on 8 vCPUs (AMD EPYC, Intel Xeon).", "PBEsol relaxations and elastic bands of a clean wall in our DFT code, with starts or steps proposed by the learned potential PET-MAD (108 atoms): 2,716 s on 16 vCPUs (Intel Xeon).", "PBEsol single points in our DFT code, with a search for lower electronic states (108 atoms): 187 s on 16 vCPUs (AMD EPYC 9755)."]}